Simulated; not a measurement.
{"series": "Exchange of acac in M(acac)3 with HF, in the gas", "what_changes": "the central atom, M", "about": "These values are gathered from the members' own records, and the series may have further members that aren't given here. A pair of members is compared in the methods that have both. The methods disagree on it if two put it in opposite orders, each by more than any stated margin, and it's otherwise too close to tell if one is within that margin. Signs are counted likewise. A percentage is null where the mean size is within the margin. Agreement between methods doesn't show that they're right.", "quantities": [{"quantity": "the reaction's enthalpy at 298 K, in kJ/mol", "methods_and_checks": ["Single points, in Gaussian bases, on PBE0-D3(BJ) structures, with shared vibrational and spin–orbit terms. CCSD(T) is in a triple-zeta basis, with MP2's correction to quadruple zeta. A member may never have been made. The check that follows covers only the members that are marked as within it. On 30 measured exchange enthalpies (nearly all the mean, per ligand, of replacing all of a centre's halides, methyls or hydrides with HF or water), ωB97M-V is off by a mean of 5 kJ/mol (11%), and passes the marks that were set beforehand."], "members": [{"member": "Cr(acac)3", "ωB97M-V": 82.6, "PBE0-D3(BJ)": 77.4, "r²SCAN-D4": 80.3, "ωB97M(2)": 89.1}, {"member": "Fe(acac)3", "note": "The methods disagree on the spin of Fe(acac)3: the doublet is lower in ωB97M(2). Every value is for the sextet. ", "ωB97M-V": 11.7, "PBE0-D3(BJ)": 4.1}, {"member": "Ru(acac)3", "ωB97M-V": 123.2, "PBE0-D3(BJ)": 114.1, "r²SCAN-D4": 120.4, "ωB97M(2)": 139.1}, {"member": "Co(acac)3", "note": "Without the double hybrid the functionals' values of the reaction energy still span 50 kJ/mol, and no CCSD(T) decides between them. The methods disagree on the spin of CoF(acac)2: the triplet is lower in ωB97M(2). Every value is for the quintet. The methods disagree on the spin of CoF(acac)2: the broken-symmetry singlet (a mixture of spins, with ⟨S²⟩ = 0.31 in ωB97M-V) is lower in ωB97M(2). Every value is for the quintet. Its own record has more doubts.", "ωB97M-V": 102.4, "PBE0-D3(BJ)": 59.4, "r²SCAN-D4": 108.9, "ωB97M(2)": 173.9}, {"member": "Rh(acac)3", "ωB97M-V": 155.1, "PBE0-D3(BJ)": 150.2, "r²SCAN-D4": 153.7, "ωB97M(2)": 171.1}, {"member": "Ir(acac)3", "ωB97M-V": 176.6, "PBE0-D3(BJ)": 174.0, "r²SCAN-D4": 171.8, "ωB97M(2)": 192.8}, {"member": "Al(acac)3", "ωB97M-V": 21.2, "PBE0-D3(BJ)": 13.6, "r²SCAN-D4": 16.6, "ωB97M(2)": 20.5}, {"member": "Ga(acac)3", "ωB97M-V": 20.9, "PBE0-D3(BJ)": 12.0, "r²SCAN-D4": 17.0, "ωB97M(2)": 22.5}, {"member": "In(acac)3", "ωB97M-V": 39.5, "PBE0-D3(BJ)": 31.7, "r²SCAN-D4": 34.9, "ωB97M(2)": 42.1}]}, {"quantity": "the saddle point's enthalpy over the separate reactants at 298 K, in kJ/mol", "methods_and_checks": ["Single points, in Gaussian bases, on PBE0-D3(BJ) structures, with shared vibrational and spin–orbit terms. CCSD(T) is in a triple-zeta basis, with MP2's correction to quadruple zeta. A member may never have been made. The check that follows covers only the members that are marked as within it. A check on 9 measured activation energies (of β-hydride elimination from alkyls of B, Al and Ga, and of the decay of SiH4, Si2H6 and GeH4) missed its marks, as only 5 gave a saddle in PBE0. With ωB97M-V added for such saddles, 9 of the same cases give one, and ωB97M-V is off by a mean of 10 kJ/mol (6.3%), and most on Si2H6, whose saddle lies under its products. Its changes between like molecules are 83% off, and too few are clear for a verdict. Any complex of the two reactants isn't calculated here. Where a Lewis acid meets a base such as NH3 or H2O, the barrier from their complex can be higher by 100 kJ/mol or more."], "members": [{"member": "Fe(acac)3", "note": "PBE0-D3(BJ) gave no saddle here that could be followed down to both sides, so for this barrier the structures and vibrations of the saddle and the reactants are ωB97M-V's. The methods disagree on the spin of Fe(acac)3: the doublet is lower in ωB97M(2). Every value is for the sextet.", "ωB97M-V": 30.8, "PBE0-D3(BJ)": 27.8, "r²SCAN-D4": 19.3, "ωB97M(2)": 37.5}, {"member": "Ru(acac)3", "note": "In enthalpy the saddle lies below the separate products, so parting those takes more than this barrier.", "ωB97M-V": 75.4, "PBE0-D3(BJ)": 79.2, "r²SCAN-D4": 70.9, "ωB97M(2)": 86.2}, {"member": "Co(acac)3", "note": "The saddle is a singlet, and leads to products of that spin or to their complex. Reaching the quintet product needs a change of spin, and a saddle in that spin may lie lower. Without the double hybrid the functionals' values of the reaction energy still span 50 kJ/mol, and no CCSD(T) decides between them. Its own record has more doubts.", "ωB97M-V": 105.2, "PBE0-D3(BJ)": 92.3, "r²SCAN-D4": 95.6, "ωB97M(2)": 117.6}, {"member": "Rh(acac)3", "note": "In enthalpy the saddle lies below the separate products, so parting those takes more than this barrier.", "ωB97M-V": 93.0, "PBE0-D3(BJ)": 96.7, "r²SCAN-D4": 88.0, "ωB97M(2)": 105.1}, {"member": "Ir(acac)3", "note": "In enthalpy the saddle lies below the separate products, so parting those takes more than this barrier.", "ωB97M-V": 107.1, "PBE0-D3(BJ)": 112.9, "r²SCAN-D4": 103.6, "ωB97M(2)": 119.7}, {"member": "Al(acac)3", "ωB97M-V": 106.7, "PBE0-D3(BJ)": 105.8, "r²SCAN-D4": 102.1, "ωB97M(2)": 113.0}, {"member": "Ga(acac)3", "ωB97M-V": 58.3, "PBE0-D3(BJ)": 58.4, "r²SCAN-D4": 54.1, "ωB97M(2)": 63.6}, {"member": "In(acac)3", "note": "In enthalpy the saddle lies below the separate products, so parting those takes more than this barrier.", "ωB97M-V": 7.5, "PBE0-D3(BJ)": 9.6, "r²SCAN-D4": -2.8, "ωB97M(2)": 15.4}], "agreement": {"margin": 4.0, "all methods": {"on_each_member's_sign": {"agree": 7, "disagree": 0, "too_close_to_tell": 1}, "on_each_pair's_order": {"agree": 24}}, "PBE0-D3(BJ) against ωB97M-V": {"on_each_member's_sign": {"agree": 8, "disagree": 0}, "on_each_pair's_order": {"agree": 24, "disagree": 1, "too_close_to_tell": 3}, "mean_difference": -0.162, "mean_absolute_difference_as_percent_of_the_mean_size": 5.5, "mean_absolute_difference_in_changes_between_members_as_percent_of_their_mean_size": 14.6}, "r²SCAN-D4 against ωB97M-V": {"on_each_member's_sign": {"agree": 7, "disagree": 0, "too_close_to_tell": 1}, "on_each_pair's_order": {"agree": 25, "disagree": 0, "too_close_to_tell": 3}, "mean_difference": -6.65, "mean_absolute_difference_as_percent_of_the_mean_size": 9.1, "mean_absolute_difference_in_changes_between_members_as_percent_of_their_mean_size": 8.3}, "ωB97M(2) against ωB97M-V": {"on_each_member's_sign": {"agree": 8, "disagree": 0}, "on_each_pair's_order": {"agree": 25, "disagree": 0, "too_close_to_tell": 3}, "mean_difference": 9.26, "mean_absolute_difference_as_percent_of_the_mean_size": 12.7, "mean_absolute_difference_in_changes_between_members_as_percent_of_their_mean_size": 8.2}}}]}